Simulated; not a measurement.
{"formula": "BaPdSn4", "space_group": "Cmcm", "property": "electric field gradients and quadrupole couplings", "method": {"name": "r²SCAN", "program": "our DFT code", "known_error": "In our tests on 74 crystals, 83 quadrupole couplings of various elements lay typically 10% from the measured ones, and within 25% four times in five, though small ones can be far off."}, "notes": ["The gradients are for atoms at rest. Vzz is the tensor's principal value of largest size. A coupling is the size of eQVzz/h, for the isotope's tabulated quadrupole moment Q (Stone, IAEA, INDC(NDS)-0833, 2021). A site's number counts its element's sites in the structure's order.", "Spin–orbit coupling is left out, which can move the gradients at and beside Sn. In our tests it moved some heavy elements' by next to nothing, and Bi's in Bi₂Se₃ by over half.", "The gradient at Pd is what is left of large parts that cancel. In our repeats of gradients over 0.3 × 10²¹ V/m² that passed our other checks, our DFT code's and VASP's sizes differed by over a quarter at 3 of 36 sites of Pd and 12 of 55 of Pt.", "The remaining notes are on the crystal's structure and ground state.", "r²SCAN puts grey tin, the reference for Sn, about 0.1 eV per atom too far below white tin, the metal (against the real difference in Mehl et al., arXiv:2010.07168). So a metal's formation energy can be about 0.1 eV too high for each Sn atom, as our fit to measured intermetallics also finds, with a wide scatter. That changes its energy above the hull only where elemental Sn is a competing phase."], "caution": "Some of these results are doubtful; see the notes after them.", "values": {"sites": {"Ba": {"Vzz_1e21_V_per_m2": -1.98, "asymmetry": 0.25, "Vzz_axis": "along a", "isotope": "137Ba", "quadrupole_coupling_size_MHz": 11.3, "highest_NQR_line_MHz": 5.72}, "Pd": {"Vzz_1e21_V_per_m2": 1.16, "asymmetry": 0.67, "isotope": "105Pd", "quadrupole_coupling_size_MHz": 18.5, "highest_NQR_line_MHz": 5.18}, "Sn1": {"Vzz_1e21_V_per_m2": 10.6, "asymmetry": 0.34}, "Sn2": {"Vzz_1e21_V_per_m2": 12.1, "asymmetry": 0.72}, "Sn3": {"Vzz_1e21_V_per_m2": 8.46, "asymmetry": 0.56}}}, "structure": {"cell": {"a": 4.695, "b": 18.532, "c": 7.409}, "sites": [["Ba", "4c", 0, 0.3835, 0.25], ["Pd", "4c", 0, 0.7145, 0.25], ["Sn", "4a", 0, 0, 0], ["Sn", "4c", 0, 0.5702, 0.25], ["Sn", "8f", 0, 0.1902, 0.0462]], "relaxed_in": "r²SCAN", "starting_structure": "a calculated one from the Alexandria database"}, "ground_state": {"method": "r²SCAN", "program": "our DFT code", "energy_above_hull_meV_per_atom": 86, "magnetic_order": "none"}, "notes_on_the_results": {"notes": ["At Pd, Sn1, Sn2 and Sn3, a coarser mesh of k-points may change the gradient by up to a quarter, or by 0.04 × 10²¹ V/m² where it is small."]}, "run_times": {"this_property": ["Our DFT code, r²SCAN single point with electric field gradients, 2 runs (12 atoms): 16 s (756 k-points) and 16 s (360 k-points) on 16 vCPUs."]}}